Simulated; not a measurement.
{"material": "amorphous SiO₂/largely crystalline HfO₂ with an oxide layer of 75% In and 25% Ca", "family": "dipole layers between amorphous silica and largely crystalline hafnia", "design": {"dopant": "Ca", "codopant": "In", "share": 75}, "added_cations_1e14_per_cm2": {"Ca": 1.81, "In": 5.44}, "method": "Learned potentials made this structure. NEP89 quenched the two films, and PET-MAD relaxed them, and then, with every mass set to 25 u, melted the middle of the stack at 5000 K, held it at 3200 K for 4.5 ps, cooled it to 1400 K in 9 ps and then to 100 K, and relaxed it. r²SCAN at 500 eV (PAW, Γ point, dipole correction) then relaxed it for up to 12 steps, towards 0.12 eV/Å. Atoms tagged 0 stayed where the potentials put them, and those tagged 2 moved as one body. The undoped stacks' and crystalline oxides' values were calculated beforehand in the DFT code, with the same PAW files. A threshold shift is the vacuum step of a blank, which is the same stack with a layer of HfO₂, less this stack's.", "check_against_measurements": "This method missed its check: for six elements, differences between mean shifts were 0.32 V off, where 0.25 was allowed and predicting no change gives 0.44. That supports a large change's direction, and not its size. The other quantities are unchecked. No measured shift was compared for Ca. No measured shift was compared for In.", "limits": "There is no silicon channel, gate metal or fixed charge, and the layer was put at the interface by hand. The potentials have no explicit long-range electrostatics. PET-MAD's energies favour large dipoles more than r²SCAN's do, so it probably exaggerates differences between layers. The slab's free faces can set its gap. The melt's height is fixed by an assumed volume for each oxide, which the added thickness mostly repeats.", "note": "This is one small glass. Its step scatters from glass to glass by 0.6 to 1.2 V, depending on the layer, so only the mean of many is a prediction. A state's shares are as the DFT code divides it among the atoms, and another division would give other shares.", "zero_of_the_shifts": "The blank only adds HfO₂ to HfO₂, which should shift nothing, yet its vacuum step lies 0.26 ± 0.05 V from that of the stack with no layer, for an unknown cause. So the zero of these shifts is unsure by about that much, and those from the blank were mostly more negative than the measured ones.", "threshold_shift_of_all_cells_V": {"mean": -0.485, "standard_error": 0.079, "cells": 127, "mean_from_the_stack_with_no_layer": -0.219}, "r2SCAN": {"vacuum_step_hafnia_less_silica_eV": -1.172, "slab_gap_eV": 3.191, "highest_filled_state_shares": {"Si": 0.05, "O": 0.94, "Hf": 0.0, "In": 0.0, "Ca": 0.01}, "lowest_empty_state_shares": {"Si": 0.06, "O": 0.57, "Hf": 0.03, "In": 0.33, "Ca": 0.01}, "threshold_shift_V": -0.076, "largest_force_left_eV_per_angstrom": 0.108, "dopants": {"Ca": {"effective_coordination_number": 5.39, "oxygen_bond_angstrom": 2.409, "share_of_its_oxygens_on_Si": 0.77, "share_of_its_oxygens_on_Hf": 0.31}, "In": {"effective_coordination_number": 4.47, "oxygen_bond_angstrom": 2.117, "share_of_its_oxygens_on_Si": 0.77, "share_of_its_oxygens_on_Hf": 0.32}}, "Si_O_Si_bridges": 38, "oxygens_on_one_Si": 20, "O_O_bonds": 0}, "structure_from_the_learned_potentials": {"cell_angstrom": [10.5, 10.5, 29.0], "elements": "Si O O O O O O Si O Si O O Si O Si Si O O O O O O O Si O Si Si Si O Si O O Si O Si O O O Si Si O O O O O O Si Si O O O O O O Si Si O O O O O Si Si O O O O Si O Si O Si Hf O O Hf O O Hf Hf Hf O O Hf O O Hf O O O O O O Hf Hf O O Hf O O O O O O O O Hf O O Hf O O Hf Hf O O Hf O O O O O O Hf O Hf O O O Hf O O O Hf Hf Hf Hf O O O O O Hf Hf O In O O Ca O In O In O O O O O In O Ca In In", "tags": "1110101010101110100110010101011000111110100101100001110011010011010000012111122211122211212122121112111211122212212212112221211112122121212122221111111111111111111", "positions_angstrom": [[7.129, 3.286, 13.701], [3.23, 9.799, 10.893], [1.924, 7.477, 11.591], [4.388, 4.452, 6.206], [10.464, 5.208, 10.796], [7.135, 4.186, 6.139], [2.268, 1.157, 12.465], [8.097, 5.47, 6.515], [7.196, 2.302, 17.984], [2.338, 1.19, 5.951], [6.399, 1.262, 9.983], [5.652, 2.505, 7.584], [5.748, 7.56, 9.757], [6.917, 6.45, 10.038], [10.095, 2.4, 13.554], [0.326, 8.301, 8.576], [9.746, 2.354, 17.942], [5.387, 7.601, 8.184], [7.51, 8.94, 7.117], [7.062, 10.243, 12.349], [1.639, 9.347, 18.03], [2.685, 3.723, 7.919], [7.8, 0.941, 7.708], [0.771, 3.805, 11.003], [9.202, 10.196, 5.562], [6.357, 1.021, 11.636], [0.176, 9.542, 5.893], [1.291, 7.6, 15.204], [9.549, 5.746, 5.814], [3.28, 0.851, 11.291], [8.813, 8.334, 12.434], [5.148, 8.707, 5.922], [6.307, 1.23, 8.356], [0.181, 9.492, 7.508], [2.804, 8.312, 10.462], [6.873, 2.376, 12.353], [9.754, 8.26, 9.738], [4.217, 7.498, 10.348], [7.39, 5.072, 9.276], [5.132, 10.328, 6.178], [6.09, 2.91, 14.863], [1.743, 5.409, 5.978], [5.978, 4.854, 8.42], [7.417, 5.747, 17.985], [0.517, 6.892, 7.786], [3.316, 1.773, 9.849], [5.766, 5.961, 12.9], [0.481, 6.482, 6.212], [0.49, 7.967, 5.426], [2.345, 2.781, 5.493], [3.814, 0.568, 5.633], [6.56, 8.793, 10.462], [1.86, 8.47, 9.182], [10.383, 2.929, 12.058], [2.765, 4.144, 6.348], [6.256, 7.944, 6.854], [7.442, 3.879, 10.266], [6.899, 4.893, 13.38], [8.501, 5.274, 8.09], [4.765, 1.157, 11.9], [6.557, 0.323, 5.516], [7.849, 10.387, 6.446], [6.538, 8.996, 16.19], [0.016, 7.18, 16.136], [1.267, 0.123, 5.321], [1.023, 2.872, 9.631], [5.297, 0.058, 7.804], [2.272, 2.344, 8.664], [1.971, 1.234, 7.534], [5.749, 4.013, 7.03], [7.004, 6.656, 6.235], [7.256, 8.642, 11.952], [9.957, 2.259, 23.244], [2.653, 7.55, 16.142], [4.414, 6.238, 18.322], [0.539, 5.586, 19.543], [7.146, 0.509, 19.969], [3.559, 4.007, 23.67], [2.116, 7.506, 22.148], [4.707, 5.756, 23.236], [3.215, 3.938, 18.252], [9.874, 7.229, 19.384], [6.748, 9.728, 17.7], [9.955, 5.758, 23.252], [5.957, 5.757, 21.652], [5.999, 0.505, 23.618], [0.544, 2.21, 19.546], [1.932, 3.971, 20.019], [8.807, 7.509, 23.679], [5.608, 7.722, 16.341], [8.81, 0.515, 23.678], [1.886, 0.521, 19.988], [8.808, 4.006, 23.674], [4.706, 9.253, 23.242], [0.292, 9.201, 19.52], [0.706, 9.251, 21.667], [6.066, 10.197, 15.239], [8.506, 3.899, 18.4], [8.905, 0.465, 16.101], [0.75, 4.009, 23.617], [6.699, 7.59, 19.954], [4.742, 3.983, 19.546], [9.848, 3.957, 19.919], [3.234, 9.255, 21.854], [1.472, 6.326, 14.178], [4.865, 5.333, 11.714], [2.82, 7.603, 18.209], [8.486, 2.259, 21.855], [0.75, 0.508, 23.617], [7.372, 7.508, 22.145], [9.874, 5.226, 17.649], [3.558, 7.506, 23.669], [9.958, 9.257, 23.254], [6.009, 5.739, 19.465], [8.485, 9.26, 21.868], [3.231, 5.756, 21.853], [8.535, 0.592, 17.961], [0.713, 2.257, 21.661], [7.181, 4.014, 19.999], [9.876, 0.507, 19.639], [0.705, 5.761, 21.665], [3.237, 2.255, 21.86], [6.0, 4.013, 23.617], [5.816, 2.219, 19.474], [3.559, 0.504, 23.673], [5.856, 9.448, 19.539], [4.519, 2.081, 17.758], [2.257, 4.141, 11.602], [1.904, 5.634, 18.058], [7.373, 0.509, 22.15], [1.863, 7.494, 19.993], [8.484, 5.759, 21.864], [5.998, 7.503, 23.613], [9.0, 7.196, 17.459], [7.37, 4.009, 22.145], [3.079, 0.475, 18.278], [4.706, 2.256, 23.249], [8.024, 8.313, 15.793], [5.96, 2.263, 21.666], [4.157, 9.068, 18.48], [0.749, 7.508, 23.626], [5.96, 9.252, 21.66], [2.121, 4.006, 22.144], [2.122, 0.505, 22.146], [10.138, 0.752, 13.563], [5.088, 1.429, 15.786], [4.58, 0.612, 19.751], [4.505, 6.154, 13.954], [0.986, 4.642, 15.902], [3.41, 4.408, 16.303], [9.286, 9.645, 14.603], [3.12, 0.63, 15.982], [2.848, 5.808, 12.576], [9.296, 9.123, 18.098], [0.798, 2.759, 14.617], [6.383, 7.467, 12.696], [8.694, 3.071, 14.096], [1.981, 2.293, 18.081], [4.403, 6.173, 15.986], [0.921, 9.081, 14.597], [5.231, 3.549, 10.502], [10.23, 7.125, 11.348], [1.73, 0.734, 14.414]]}, "structure_after_r2SCAN": {"cell_angstrom": [10.5, 10.5, 29.0], "elements": "Si O O O O O O Si O Si O O Si O Si Si O O O O O O O Si O Si Si Si O Si O O Si O Si O O O Si Si O O O O O O Si Si O O O O O O Si Si O O O O O Si Si O O O O Si O Si O Si Hf O O Hf O O Hf Hf Hf O O Hf O O Hf O O O O O O Hf Hf O O Hf O O O O O O O O Hf O O Hf O O Hf Hf O O Hf O O O O O O Hf O Hf O O O Hf O O O Hf Hf Hf Hf O O O O O Hf Hf O In O O Ca O In O In O O O O O In O Ca In In", "tags": "1110101010101110100110010101011000111110100101100001110011010011010000012111122211122211212122121112111211122212212212112221211112122121212122221111111111111111111", "positions_angstrom": [[6.978, 3.4, 13.6], [3.441, 9.867, 10.68], [2.017, 7.667, 11.507], [4.388, 4.452, 6.206], [10.723, 5.357, 10.632], [7.135, 4.186, 6.139], [2.101, 1.057, 12.198], [8.097, 5.47, 6.515], [6.668, 2.337, 17.454], [2.338, 1.19, 5.951], [6.347, 1.276, 9.978], [5.652, 2.505, 7.584], [5.762, 7.557, 9.728], [6.955, 6.478, 10.01], [9.852, 2.518, 13.327], [0.326, 8.301, 8.576], [9.229, 2.403, 17.389], [5.387, 7.601, 8.184], [7.51, 8.94, 7.117], [6.971, 10.254, 12.292], [1.106, 9.375, 17.458], [2.685, 3.723, 7.919], [7.8, 0.941, 7.708], [0.747, 3.84, 10.885], [9.202, 10.196, 5.562], [6.284, 1.068, 11.628], [0.176, 9.542, 5.893], [0.767, 7.679, 14.688], [9.549, 5.746, 5.814], [3.281, 0.876, 11.183], [8.676, 8.378, 12.371], [5.148, 8.707, 5.922], [6.307, 1.23, 8.356], [0.181, 9.492, 7.508], [2.878, 8.408, 10.329], [6.864, 2.401, 12.305], [9.848, 8.243, 9.819], [4.233, 7.496, 10.301], [7.398, 5.08, 9.275], [5.132, 10.328, 6.178], [5.866, 3.02, 14.684], [1.743, 5.409, 5.978], [5.978, 4.854, 8.42], [6.858, 5.777, 17.415], [0.517, 6.892, 7.786], [3.363, 1.834, 9.79], [5.61, 6.0, 12.676], [0.481, 6.482, 6.212], [0.49, 7.967, 5.426], [2.345, 2.781, 5.493], [3.814, 0.568, 5.633], [6.562, 8.849, 10.323], [1.91, 8.527, 9.069], [10.168, 3.137, 11.874], [2.765, 4.144, 6.348], [6.256, 7.944, 6.854], [7.448, 3.878, 10.249], [6.735, 4.998, 13.274], [8.501, 5.274, 8.09], [4.698, 1.264, 11.91], [6.557, 0.323, 5.516], [7.849, 10.387, 6.446], [6.015, 9.08, 15.679], [-0.493, 7.256, 15.631], [1.267, 0.123, 5.321], [0.989, 2.837, 9.573], [5.297, 0.058, 7.804], [2.272, 2.344, 8.664], [1.971, 1.234, 7.534], [5.749, 4.013, 7.03], [7.004, 6.656, 6.235], [7.156, 8.667, 11.83], [9.41, 2.303, 22.69], [2.138, 7.465, 15.566], [3.873, 6.284, 17.84], [-0.004, 5.633, 18.99], [6.621, 0.554, 19.435], [3.012, 4.052, 23.117], [1.569, 7.551, 21.595], [4.16, 5.8, 22.683], [2.702, 3.955, 17.736], [9.332, 7.275, 18.828], [6.188, 9.873, 17.159], [9.408, 5.802, 22.699], [5.41, 5.801, 21.098], [5.452, 0.55, 23.065], [0.017, 2.251, 18.992], [1.392, 4.018, 19.47], [8.26, 7.554, 23.126], [5.053, 7.846, 15.941], [8.263, 0.559, 23.125], [1.339, 0.537, 19.442], [8.261, 4.051, 23.121], [4.158, 9.298, 22.689], [-0.238, 9.249, 18.966], [0.159, 9.296, 21.114], [5.52, 10.238, 14.685], [7.982, 3.942, 17.835], [8.301, 0.542, 15.56], [0.203, 4.054, 23.064], [6.2, 7.634, 19.401], [4.221, 4.041, 19.036], [9.31, 4.004, 19.362], [2.687, 9.299, 21.301], [0.784, 6.527, 13.492], [4.832, 5.301, 11.453], [2.265, 7.643, 17.654], [7.939, 2.304, 21.302], [0.203, 0.552, 23.064], [6.825, 7.553, 21.592], [9.333, 5.281, 17.093], [3.011, 7.55, 23.116], [9.41, 9.302, 22.701], [5.492, 5.78, 18.933], [7.938, 9.305, 21.314], [2.684, 5.801, 21.3], [8.008, 0.65, 17.44], [0.166, 2.302, 21.108], [6.662, 4.06, 19.446], [9.347, 0.556, 19.096], [0.158, 5.805, 21.112], [2.69, 2.3, 21.307], [5.452, 4.057, 23.064], [5.301, 2.274, 18.953], [3.012, 0.549, 23.12], [5.334, 9.484, 19.0], [4.008, 2.176, 17.274], [2.237, 3.995, 11.567], [1.366, 5.661, 17.51], [6.826, 0.554, 21.597], [1.312, 7.532, 19.433], [7.937, 5.804, 21.311], [5.451, 7.547, 23.06], [8.446, 7.249, 16.91], [6.823, 4.054, 21.592], [2.583, 0.494, 17.762], [4.158, 2.301, 22.696], [7.481, 8.368, 15.319], [5.412, 2.307, 21.113], [3.605, 9.066, 18.037], [0.202, 7.553, 23.073], [5.412, 9.297, 21.107], [1.574, 4.05, 21.591], [1.575, 0.55, 21.593], [9.797, 0.896, 13.205], [4.727, 1.493, 15.39], [4.069, 0.657, 19.214], [4.261, 6.222, 13.604], [0.476, 4.765, 15.431], [2.937, 4.449, 15.799], [8.84, 9.747, 14.123], [2.768, 0.596, 15.609], [2.753, 5.826, 12.163], [8.758, 9.18, 17.556], [0.588, 2.761, 14.363], [6.222, 7.508, 12.503], [8.558, 3.302, 14.004], [1.469, 2.316, 17.556], [4.013, 6.174, 15.613], [0.489, 9.197, 14.18], [5.204, 3.502, 10.336], [10.347, 7.181, 11.511], [1.371, 0.73, 14.083]]}, "run_times": ["melt and quench of 2 cells with the learned potential PET-MAD, 64 runs (163 atoms): 2,152 to 5,158 s each on 4 vCPUs (AMD EPYC, Intel Xeon).", "r²SCAN relaxation, 127 runs (163 atoms): 127 to 1,056 s each on 16 vCPUs (AMD EPYC, Intel Xeon).", "HSE06 single point, 4 runs (163 atoms): 449 to 488 s each on 16 vCPUs (AMD EPYC)."]}